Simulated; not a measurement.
{"formula": "NiF3", "space_group": "C2/m", "property": "band gap and magnetic moments under pressure", "method": {"name": "r²SCAN+U+rVV10 (U = 2.4 eV on Ni), from cells of slightly less and more volume with the shape and atoms relaxed, at 0 K", "program": "dft", "known_error": "In our tests of r²SCAN on nine mostly stiff crystals without moments, the gap's dE/d ln V was on average 1.0 eV from the measured one and its dE/dP 7 meV per GPa, though a soft crystal's error per GPa can be many times that, and those tests say nothing of a magnet's slopes."}, "notes": ["Its molecules, chains or layers are only weakly bound to one another, so the modulus, and any slope per GPa, is rough.", "The remaining notes are on the crystal's structure and ground state.", "In our tests on five chlorides and bromides, the gap in r²SCAN with a U was up to 1.5 eV too narrow. We have tested no fluoride, whose gap may be several eV too narrow.", "r²SCAN+U+rVV10 can choose the wrong magnetic order, or give one to a crystal that really has none."], "caution": "Some of these results are doubtful; see the notes after them.", "structure": {"cell": {"a": 5.097, "b": 8.31, "c": 4.79, "beta": 114.58}, "sites": [["Ni", "4g", 0, 0.1675, 0], ["F", "4i", 0.2215, 0, 0.2314], ["F", "8j", 0.2472, 0.3189, 0.2284]], "relaxed_in": "r²SCAN+U+rVV10 (U = 2.4 eV on Ni)", "starting_structure": "a guess, made by putting other elements into a known structure and scaling its cell"}, "values": {"gap_slope_with_pressure_meV_per_GPa": -14.8, "gap_slope_with_log_volume_eV": 0.46, "least_direct_gap_slope_with_log_volume_eV": 0.69, "log_moment_slope_with_log_volume": 0.15, "hydrostatic_bulk_modulus_GPa": 30.8}, "ground_state": {"method": "r²SCAN+U+rVV10", "program": "dft", "energy_above_hull_meV_per_atom": 79, "band_gap_eV": 1.18, "magnetic_order": "antiferromagnetic"}, "notes_on_the_results": {"notes": ["With 2% less and more volume (steps of 0.02 in ln V), and the shape and atoms relaxed, in the same magnetic order, the pressure changes by +0.68 and −0.55 GPa, which is a bulk modulus of 30.8 GPa. Each 1% of volume changes a by 0.08%, b by 0.17% and c by 0.66%, and the angles too.", "The r²SCAN+U+rVV10 gap changes by −9 meV when squeezed and by +9 meV when stretched, so dE/d ln V is 0.46 eV and dE/dP is −14.8 meV per GPa.", "The least direct gap changes by −15 meV when squeezed and by +13 meV when stretched, so its dE/d ln V is 0.69 eV and its dE/dP is −22.4 meV per GPa.", "The integral of the spin density's size, which is 0.33 μB per atom, changes by −0.31% when squeezed and by +0.30% when stretched, so d ln m/d ln V is 0.15.", "A slope of under 1 eV in the volume is within the method's error, so even its sign is unsure.", "The remaining notes are on the crystal's structure and ground state.", "The crystal lies 79 meV per atom above another structure of this formula, one from the Materials Project in space group R-3."]}, "run_times": {"this_property": ["r²SCAN+U+rVV10 relaxation in a fixed cell, 7 runs (16 atoms, 224 k-points, spin-polarised): from 13 s to 31 s (both of those: 2 steps) on 16 vCPUs (AMD EPYC), summing to 2.6 min.", "r²SCAN+U+rVV10 single point with band energies, 3 runs (16 atoms, 224 k-points, bands at 65 k-points, spin-polarised): 14 to 15 s each on 16 vCPUs (AMD EPYC), summing to 43 s.", "Together these used 53 vCPU-minutes."]}}